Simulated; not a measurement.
{"formula": "C12H12Br2CuN2", "space_group": "C2/c", "property": "magnetic ground state among collinear orders", "method": {"name": "r²SCAN+rVV10", "program": "dft", "known_error": "On insulators without a U in our tests, it told rightly whether a magnet has a net moment or is an antiferromagnet in 124 of 135, missed measured ordered moments by 0.4 μB on average, and gave an order to 9 of 22 that really have none. Its competing phases and elements may have used any of our builds. Put on one zero, their energies agreed within 0.13 meV per atom in nine of ten, but about one magnetic run in fifty ended in another state."}, "notes": ["The moments are spins alone, and a site's is that within a sphere whose radius is about 0.4 of its atom's shortest bond.", "r²SCAN binds monovalent Cu in halides too weakly against divalent Cu and the metal, by 0.3 to 0.5 eV for each Cu atom in our tests against measurement. So it makes the real CuCl, CuBr and CuI unstable, and halides with less Cu too stable.", "Without a U, the gap in r²SCAN+rVV10 of a compound with moments on an open d shell can be several times too narrow."], "caution": "Some of these results are doubtful; see the notes after them.", "values": {"magnetic_order": "ferromagnetic", "kind_of_order_is_decided_in_this_method": false, "net_moment_μB_per_formula_unit": 1.0, "magnetisation_T": 0.039, "site_moments_μB": {"N": 0.05, "Cu": 0.58, "Br": 0.09}, "list_of_orders": [{"order": "spins opposed in half of the Cu–Cu pairs at 3.88 Å, half at 9.05 Å and all at 9.30 Å", "energy_meV_per_magnetic_atom": -0.5}, {"order": "spins opposed in half of the Cu–Cu pairs at 3.88 Å, half at 9.05 Å and none at 9.30 Å", "energy_meV_per_magnetic_atom": -0.5}, {"order": "spins opposed in all of the Cu–Cu pairs at 3.88 Å, none at 9.05 Å and half at 9.30 Å", "energy_meV_per_magnetic_atom": -0.5}, {"order": "spins opposed in none of the Cu–Cu pairs at 3.88 Å, all at 9.05 Å and half at 9.30 Å", "energy_meV_per_magnetic_atom": -0.5}, {"order": "parallel spins", "energy_meV_per_magnetic_atom": 0}]}, "structure": {"cell": {"a": 18.118, "b": 9.776, "c": 7.187, "beta": 108.14}, "sites": [["N", "8f", 0.067, 0.2334, 0.3867], ["H", "8f", 0.0578, 0.4234, 0.8363], ["H", "8f", 0.1554, 0.1215, 0.5704], ["H", "8f", 0.1793, 0.3184, 0.0118], ["H", "8f", 0.2387, 0.3258, 0.7021], ["H", "8f", 0.2107, 0.3899, 0.2492], ["H", "8f", 0.263, 0.426, 0.0859], ["Cu", "4e", 0, 0.0751, 0.25], ["C", "8f", 0.0386, 0.3584, 0.3234], ["C", "8f", 0.0809, 0.477, 0.3912], ["C", "8f", 0.1366, 0.2243, 0.5223], ["C", "8f", 0.1548, 0.4679, 0.5267], ["C", "8f", 0.1819, 0.338, 0.5948], ["C", "8f", 0.2045, 0.4092, 0.0952], ["Br", "8f", 0.0832, 0.1014, 0.9448]], "relaxed_in": "r²SCAN+rVV10", "starting_structure": "a measured one from the Crystallography Open Database"}, "ground_state": {"method": "r²SCAN+rVV10", "program": "dft", "energy_above_hull_meV_per_atom": 189}, "notes_on_the_results": {"notes": ["By their coarse meshes of k-points, the list's energies can be several meV off.", "The lowest orders that were compared lie within 1 meV per magnetic atom of each other, so in this method the crystal would order only below about 10 K, if at all, unless other pairs of spins couple more strongly.", "Its volume ends 6% smaller than in the measured structure from which it began. The calculation leaves out thermal and zero-point expansion.", "The magnetic order is undecided, since the lowest states are too close to rank with confidence. One of them has opposed spins and no net moment, and the values are for another.", "No state is clearly lower than this one, of those found from ten collinear starts. The list's distances and energies, per Cu, are from rougher runs with fewer k-points, on the structure relaxed from parallel spins. With the full k-points, and relaxed only where that promised a gain, the best other state lies 0.2 meV per Cu lower. That is so slight that parallel spins are shown by convention. The gap depends on the order: in r²SCAN+rVV10 and on the same k-points, another state, with opposed spins and no net moment, has a gap that is 0.06 eV wider. The list leaves out further states, from −0.1 up."]}}